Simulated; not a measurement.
{"reaction": "Li(Me-amd) + H2O → Li(OH) + HMe-amd", "what": "Exchange of Me-amd in (N,N'-dimethylacetamidinato)lithium with H2O, in the gas", "ligands": {"Me-amd": "N,N'-dimethylacetamidinato", "OH": "hydroxo"}, "about": "Each species is calculated as one uncharged molecule in vacuum, in its lowest form found, whatever its form in a real solid, liquid or vapour. Molecules are chosen to fill series, and some have never been made.", "series": ["Exchange of Me-amd in M(Me-amd) with H2O, in the gas", "Exchange of X in LiX with H2O, in the gas"], "method": {"program": "The DFT code, in Gaussian basis sets, with all electrons and scalar relativity (X2C).", "structures": "Shapes, conformers and spins were searched with the learned potential OrbMol-v2. The lowest few of each spin were then relaxed in PBE0-D3(BJ), which also gave the harmonic vibrations. That used x2c-TZVPPall on C and H, and the energies' basis on other atoms.", "energies": "Single points on those structures, each with a search for lower electronic states, in x2c-TZVPPall (quadruple zeta from K on) with added diffuse functions, and with no counterpoise correction. Open shells are unrestricted, and so is a singlet where that lowers it. Each species has the spin that is lowest in ωB97M-V, which is the main method. ωB97M(2) is a double hybrid.", "CCSD(T)": "On restricted Hartree–Fock orbitals, in x2c-TZVPPall, plus MP2's change on going to x2c-QZVPPall with added diffuse functions. Hf to Hg instead have cc-pwCVTZ-PP and cc-pwCVQZ-PP, with core potentials. The valence is correlated, with any shells just under it, and the rest is frozen. It isn't extrapolated to a complete basis.", "thermal_terms": "An ideal gas at 1 bar, of rigid rotors with PBE0-D3(BJ)'s unscaled harmonic vibrations. The entropy of modes under about 100 cm⁻¹ is damped by Grimme's formula. Only one conformer counts, so entropies and free energies of floppy molecules are rough. All the methods share these terms, and the spin–orbit shift.", "charges_and_bond_orders": "Intrinsic charges and spin populations come from the DFT code's own form of intrinsic atomic orbitals, and bond orders are Wiberg–Mayer indices in similar orbitals.", "spin_orbit_coupling": "Only degenerate radicals' first-order lowering is counted, from their PBE0 orbitals, or for a free atom from the DFT code's built-in PBE atom."}, "check_against_measurements": "This reaction counts as unchecked, as the check had too few cases like it. On 30 measured exchange enthalpies (nearly all the mean, per ligand, of replacing all of a centre's halides, methyls or hydrides with HF or water), ωB97M-V is off by a mean of 5 kJ/mol (11%), and passes the marks that were set beforehand.", "check_of_the_search": "Of 139 random reactions that were searched again, with 2.5 times the effort and other random starts, 0 of 263 species and 2 of 32 saddles came out over 4 kJ/mol lower. The largest fall in a barrier was 41 kJ/mol (13%). The reaction enthalpies moved by a mean of 0.1 kJ/mol (0.04%). That leaves out 1 whose repeat hadn't ended.", "products_less_reactants": {"enthalpy_at_298_K_kJ_per_mol": {"ωB97M-V": 33.7, "PBE0-D3(BJ)": 40.3, "r²SCAN-D4": 38.6, "ωB97M(2)": 35.0, "CCSD(T)": 38.7}, "agreement": "The 5 values agree on its sign. They span 7 kJ/mol, or 20% of ωB97M-V's.", "its_parts_kJ_per_mol": {"ωB97M-V electronic energy": 29.8, "spin–orbit shift": 0.0, "PBE0-D3(BJ) zero-point energy": 4.9, "heating to 298 K": -0.9}, "PBE0-D3(BJ)_entropy_at_298_K_J_per_mol_K": 9, "ωB97M-V_Gibbs_energy_at_1_bar_kJ_per_mol": {"298 K": 31, "500 K": 29, "700 K": 26}, "D3(BJ)_dispersion's_part_of_PBE0's_value_kJ_per_mol": 2.1}, "barrier": {"path": "One step, in the reactant's spin, in which one molecule of the co-reactant binds to the centre, and passes a hydrogen to the leaving ligand's donor atom. No other mechanism was searched, and one may be faster. Any complex of the two reactants isn't calculated here. Where a Lewis acid meets a base such as NH3 or H2O, the barrier from their complex can be higher by 100 kJ/mol or more.", "search": "It's the lowest found in 16 tries with the learned potential OrbMol-v2, refined in PBE0-D3(BJ). Only the potential's own saddle, which lies close by, was followed downhill to both sides.", "check_against_measurements": "This kind of step is unchecked, as the check had no such case. A check on 9 measured activation energies (of β-hydride elimination from alkyls of B, Al and Ga, and of the decay of SiH4, Si2H6 and GeH4) missed its marks, as only 5 gave a saddle in PBE0. With ωB97M-V added for such saddles, 9 of the same cases give one, and ωB97M-V is off by a mean of 10 kJ/mol (6.3%), and most on Si2H6, whose saddle lies under its products. Its changes between like molecules are 83% off, and too few are clear for a verdict.", "notes": ["The saddle lies below the separate reactants, which first bind to each other.", "In enthalpy the saddle lies below the separate products, so parting those takes more than this barrier."], "from_the_separate_reactants_to_the_saddle_without_tunnelling": {"enthalpy_at_298_K_kJ_per_mol": {"ωB97M-V": -65.5, "PBE0-D3(BJ)": -72.7, "r²SCAN-D4": -73.7, "ωB97M(2)": -65.4, "CCSD(T)": -65.9}, "agreement": "The 5 values agree on its sign. They span 8 kJ/mol, or 13% of ωB97M-V's.", "its_parts_kJ_per_mol": {"ωB97M-V electronic energy": -66.1, "spin–orbit shift": 0.0, "PBE0-D3(BJ) zero-point energy": 6.1, "heating to 298 K": -5.5}, "PBE0-D3(BJ)_entropy_at_298_K_J_per_mol_K": -149, "ωB97M-V_Gibbs_energy_at_1_bar_kJ_per_mol": {"298 K": -21, "500 K": 10, "700 K": 41}, "D3(BJ)_dispersion's_part_of_PBE0's_value_kJ_per_mol": -5.8}, "saddle_in_PBE0-D3(BJ)": {"imaginary_wavenumber_cm⁻¹": 129, "breaking": [{"bond": "O–H", "length_Å": 1.052, "order": 0.6}, {"bond": "Li–N", "length_Å": 2.284, "order": 0.05}], "forming": [{"bond": "N–H", "length_Å": 1.544, "order": 0.26}, {"bond": "Li–O", "length_Å": 1.862, "order": 0.12}], "moving_hydrogen's_intrinsic_charge_e": 0.34, "centre's_intrinsic_charge_e": 0.84, "atoms_Å": "Li 0.000 0.000 0.000; C -0.480 3.071 1.916; N -0.053 2.061 0.984; C 1.197 2.034 0.537; C 2.185 3.119 0.877; N 1.568 1.011 -0.217; C 2.896 0.985 -0.763; H -0.470 4.088 1.499; H 0.110 3.091 2.841; H -1.511 2.862 2.207; H 2.609 3.536 -0.039; H 1.742 3.927 1.451; H 3.019 2.704 1.447; H 3.033 0.065 -1.333; H 3.686 1.007 0.001; H 3.100 1.816 -1.453; O -1.786 0.520 -0.094; H -1.230 1.311 0.323; H -2.304 0.856 -0.824"}}, "rates": {"method": "Transition-state theory for this one path, with no tunnelling or recrossing, for a free precursor molecule in 100 Pa of the co-reactant. It's capped where the step or its reverse would outrun the collisions of hard spheres 5 Å across. Where the two bind by over about 90 kJ/mol, most of the precursor can be held as their complex, and reacts more slowly than this. It's the forward rate alone, in the high-pressure limit, so a small molecule at a reactor's pressure can be far slower, and a surface far faster. The rates aren't checked against measurements, and an error of 10 kJ/mol changes one 8-fold at 300 °C. The methods share their entropies, whose error can be tenfold too, and isn't in the spread.", "200 °C": {"log10_of_the_rate_per_s": {"ωB97M-V": 3.7, "PBE0-D3(BJ)": 3.0, "r²SCAN-D4": 3.2, "ωB97M(2)": 3.6, "CCSD(T)": 3.2}, "spread_across_methods_in_powers_of_ten": 0.7, "in_ωB97M-V": {"set_by": "the products' parting", "ΔH_kJ_per_mol": 34, "log10_of_the_prefactor_of_exp(−ΔH/RT)_per_s": 7.5}}, "300 °C": {"log10_of_the_rate_per_s": {"ωB97M-V": 4.4, "PBE0-D3(BJ)": 3.7, "r²SCAN-D4": 3.9, "ωB97M(2)": 4.2, "CCSD(T)": 3.9}, "spread_across_methods_in_powers_of_ten": 0.6, "in_ωB97M-V": {"set_by": "the products' parting", "ΔH_kJ_per_mol": 34, "log10_of_the_prefactor_of_exp(−ΔH/RT)_per_s": 7.5}}, "400 °C": {"log10_of_the_rate_per_s": {"ωB97M-V": 4.8, "PBE0-D3(BJ)": 4.3, "r²SCAN-D4": 4.4, "ωB97M(2)": 4.7, "CCSD(T)": 4.4}, "spread_across_methods_in_powers_of_ten": 0.5, "in_ωB97M-V": {"set_by": "the products' parting", "ΔH_kJ_per_mol": 34, "log10_of_the_prefactor_of_exp(−ΔH/RT)_per_s": 7.5}}}, "species": [{"species": "Li(Me-amd)", "name": "(N,N'-dimethylacetamidinato)lithium", "formula": "C4H9LiN2", "spin": "singlet", "starts_relaxed": {"by the learned potential": 24, "by DFT, until clearly higher": 1}, "in_PBE0-D3(BJ)": {"bonds_to_the_centre": [{"ligand": "Me-amd", "count": 1, "binds": "by 2 of its 2 possible donor atoms", "distances_Å": {"Li–N": [1.87, 1.871]}, "sum_of_those_bonds'_orders": 0.33, "ligand's_intrinsic_charge_e": -0.84}], "angles_degrees": {"N–Li–N": [74]}, "centre's_charge_e": {"intrinsic": 0.83, "Bader": 0.91}, "dipole_moment_D": 2.18, "highest_filled_level_eV": -4.86, "orbital_gap_eV": 4.37, "zero_point_energy_kJ_per_mol": 345.1, "entropy_at_298_K_J_per_mol_K": 373, "strongest_harmonic_infrared_bands_[cm⁻¹,km/mol]": [[1431, 237], [1583, 694], [2961, 262], [3002, 77], [3093, 86]], "atoms_Å": "Li 0.000 0.000 0.000; C -0.627 2.807 1.457; N -0.035 1.723 0.730; C 1.171 1.841 0.188; C 1.996 3.096 0.291; N 1.632 0.782 -0.470; C 2.925 0.835 -1.083; H -0.780 3.713 0.852; H -0.054 3.106 2.346; H -1.613 2.501 1.812; H 2.196 3.495 -0.707; H 1.511 3.868 0.881; H 2.967 2.871 0.738; H 3.127 -0.115 -1.582; H 3.746 0.995 -0.368; H 3.018 1.619 -1.849"}}, {"species": "H2O", "name": "water", "formula": "H2O", "smiles": "O", "spin": "singlet"}, {"species": "Li(OH)", "name": "hydroxolithium", "formula": "HLiO", "spin": "singlet", "starts_relaxed": {"by the learned potential": 8, "by DFT, until clearly higher": 3}, "in_PBE0-D3(BJ)": {"bonds_to_the_centre": [{"ligand": "OH", "count": 1, "distances_Å": {"Li–O": 1.579}, "bond_order": 0.28, "relaxed_force_constant_N_per_m": 267, "ligand's_intrinsic_charge_e": -0.94}], "centre's_charge_e": {"intrinsic": 0.94, "Bader": 0.91}, "dipole_moment_D": 4.5, "highest_filled_level_eV": -6.29, "orbital_gap_eV": 5.39, "zero_point_energy_kJ_per_mol": 33.9, "entropy_at_298_K_J_per_mol_K": 211, "strongest_harmonic_infrared_bands_[cm⁻¹,km/mol]": [[326, 271], [958, 176], [4064, 37]], "atoms_Å": "Li 0.000 0.000 0.000; O -0.217 1.065 -1.145; H -0.348 1.704 -1.832"}}, {"species": "HMe-amd", "name": "N,N'-dimethylacetamidine", "formula": "C4H10N2", "smiles": "CN=C(C)NC", "spin": "singlet"}], "run_times": ["search over shapes, conformers and spins, with the learned potential OrbMol-v2, 4 runs (3 to 16 atoms): 13 to 52 s each on 4 vCPUs (AMD EPYC, Intel Xeon).", "PBE0-D3(BJ) relaxations and vibrations, in the DFT code (16 atoms): 70 s on 8 vCPUs (AMD EPYC).", "single points in four functionals, with PBE0's charges and bond orders, in the DFT code, 2 runs (16 to 19 atoms): 65 to 96 s each on 8 vCPUs (AMD EPYC).", "PBE0-D3(BJ) relaxations and vibrations, in the DFT code, 3 runs (3 to 16 atoms): 7 to 44 s each on 4 vCPUs (AMD EPYC).", "single points in four functionals, with PBE0's charges and bond orders, in the DFT code, 3 runs (3 to 16 atoms): 13 to 51 s each on 4 vCPUs (AMD EPYC).", "CCSD(T) in a triple-zeta basis, and MP2 in a quadruple-zeta one, in the DFT code, 3 runs (16 to 19 atoms): 42 to 253 s each on 16 vCPUs (AMD EPYC).", "CCSD(T) in a triple-zeta basis, and MP2 in a quadruple-zeta one, in the DFT code, 2 runs (3 atoms): 3 to 8 s each on 4 vCPUs (AMD EPYC).", "search for the saddle point, with the learned potential OrbMol-v2 (19 atoms): 160 s on 4 vCPUs (Intel Xeon).", "PBE0-D3(BJ) saddle search and vibrations, in the DFT code (19 atoms): 97 s on 8 vCPUs (AMD EPYC)."]}